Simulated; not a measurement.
{"formula": "NaMo2(PO4)3", "space_group": "C2", "property": "lattice thermal conductivity", "of": {"temperature_K": 300}, "method": {"name": "the phonons' Boltzmann equation with three-phonon, four-phonon and isotope scattering but none by spins, and wave-like tunnelling between branches, on forces from r²SCAN+U", "program": "The DFT code, phono3py 4.13 and FourPhonon 1.3, with our own scripts for the force constants", "known_error": "Our test against measurement left out runs that failed such a check."}, "notes": ["The forces are those of the antiferromagnetic state that was calculated, at 0 K. Heat that the spins carry is left out, and so is their scattering of phonons. That scattering would lower the lattice's part, above all where the spins are disordered. In our test at 300 K, MnF₂, MnO and MnTe, and NiO and Fe₂O₃ with a U, came out at 0.7 to 1.4 times their measured conductivities, but Cr₂O₃ at 3.4 times.", "An element's sites are numbered in the order in which the structure lists them.", "Wavevectors q are in the reciprocal axes of the conventional cell.", "The remaining notes are on the crystal's structure and ground state.", "The gap in r²SCAN+U may be too narrow, but a U on Mo or W can also open a gap in a crystal that is really a metal.", "r²SCAN+U can choose the wrong magnetic order, or give one to a crystal that really has none.", "With a U, an order of the d orbitals can distort a crystal far more than it really does."], "caution": "Some of these results are doubtful; see the notes after them.", "structure": {"cell": {"a": 15.146, "b": 8.654, "c": 8.919, "beta": 124.48}, "sites": [["Na", "4c", 0.2475, 0, 0.2507], ["Mo", "4c", 0.1058, 0.4968, 0.318], ["Mo", "4c", 0.1056, 0.9974, 0.8186], ["P", "2a", 0, 0.2067, 0], ["P", "2b", 0, 0.2889, 0.5], ["P", "4c", 0.1437, 0.8529, 0.4968], ["P", "4c", 0.1454, 0.64, 0.9983], ["O", "4c", 0.0416, 0.9127, 0.3217], ["O", "4c", 0.0475, 0.5766, 0.8246], ["O", "4c", 0.0614, 0.1894, 0.6719], ["O", "4c", 0.0631, 0.305, 0.174], ["O", "4c", 0.0834, 0.1078, 0.0003], ["O", "4c", 0.0828, 0.3891, 0.4982], ["O", "4c", 0.1459, 0.8828, 0.6662], ["O", "4c", 0.1481, 0.5986, 0.1674], ["O", "4c", 0.1523, 0.6756, 0.4867], ["O", "4c", 0.1523, 0.8171, 0.9948], ["O", "4c", 0.2372, 0.9266, 0.5029], ["O", "4c", 0.2436, 0.5718, 0.011]], "relaxed_in": "r²SCAN+U (U = 2.7 eV on Mo)", "starting_structure": "a measured one from the Crystallography Open Database"}, "values": {"conductivity_W_per_m_K": null}, "ground_state": {"method": "r²SCAN+U", "program": "dft", "energy_above_hull_meV_per_atom": 0, "magnetic_order": "antiferromagnetic"}, "notes_on_the_results": {"notes": ["Those differ slightly, which adds to the error of any difference between the runs, and can by itself fail a check.", "The conductivity isn't settled, since the fitted force constants miss the cubic forces by 25.8%, where the limit is 25%. That is a failure of the fit, which in a magnet or a metal can come of the electrons changing their state as the atoms move.", "The solution itself came to 1.56 W/(m K), as a mean over directions. That and the figures below may be far off, and count as no values. The force constants were fitted to the forces in 66 randomly displaced supercells, with Born charges found by perturbation theory with PBEsol+U, on the crystal as relaxed in that, with a U of 4.38 eV on Mo.", "By direction, the solution came to 1.70 W/(m K) along a, 1.55 along b and 1.43 along c.", "The heat capacity is 2.07 MJ/(m³ K). In displacements as large as classical thermal motion's, the cubic forces are 14% of the harmonic ones. The strongest bonds set that figure, which says little of a loosely held atom. Over all the modes, most of which carry little heat, the phonons' widths are on average 4.8% of their frequencies. Four-phonon collisions make 26% of the scattering of those that carry the heat.", "Half of the heat is carried by phonons below 54 cm⁻¹, and nine tenths below 250, in a spectrum that reaches 1228 and whose widest gap runs from 684 to 924. Half is carried by free paths of over 11 nm, in modes that hold 0.46% of the heat capacity. Half is carried by phonons that are faster than 3.0 km/s, and half by those that live longer than 2.5 ps. These medians follow whichever modes still carry the heat, so more scattering can raise them.", "By frequency, in steps of 50 cm⁻¹ from zero, the shares of the heat are 47, 24, 10, 6, 3, 2, 3 and 2%, with 3% above 400. By branch, counted from the lowest at each wavevector, the first 6 carry 26, 29, 5, 1, 2 and 3%, and the other 102 together 33%.", "These are the 8 modes with the largest shares of the heat on this mesh of 150 wavevectors, each with its number of equivalent wavevectors, its frequency, speed and lifetime, and their joint share: branch 2 at q = (1/3, 0, 0), ×2, 33 cm⁻¹, 3.7 km/s, 15 ps, 5.5%; branch 2 at q = (0, 1/5, 0), ×2, 30 cm⁻¹, 3.6 km/s, 13 ps, 4.3%; branch 2 at q = (1/3, 0, −1/5), ×2, 33 cm⁻¹, 3.7 km/s, 12 ps, 4.1%; branch 1 at q = (1/3, 0, 0), ×2, 30 cm⁻¹, 3.5 km/s, 11 ps, 3.6%; branch 1 at q = (1/3, 0, −1/5), ×2, 30 cm⁻¹, 3.7 km/s, 10 ps, 3.6%; branch 1 at q = (0, 1/5, 1/5), ×4, 40 cm⁻¹, 3.4 km/s, 6.1 ps, 3.1%; branch 2 at q = (1/3, 1/5, 0), ×4, 46 cm⁻¹, 3.6 km/s, 5.4 ps, 3.0%; branch 1 at q = (0, 0, 1/5), ×2, 35 cm⁻¹, 3.9 km/s, 7.4 ps, 3.0%. The modes nearest Γ also stand for the longer waves that the mesh misses, so their shares, and those of the lowest frequencies, depend on the mesh. The four-phonon rates are sampled at random, so the lifetime and share of a mode that is scattered mostly that way can be far off.", "It would be 28% higher without four-phonon scattering, the same with one isotope of each element, and the same by relaxation times. Tunnelling between modes gives 48% of it, or 0.76 W/(m K), which is left out of the shares of the heat above. Our own correction for the longest sound waves, which phono3py's mesh samples poorly, gives 10% of the conductivity. In grains of 100 nm, whose walls scatter every phonon, it is 1.44 W/(m K), or 92% as much. That includes 0.76 W/(m K) of tunnelling, which was calculated again with the walls' scattering added to the modes' widths. Of the heat in those grains, tunnelling aside, half is carried below 64 cm⁻¹ and nine tenths below 286, and the lowest three branches carry 53%. With tunnelling, the conductivity within such a grain is 1.55 W/(m K) along a, 1.44 along b and 1.33 along c. Tunnelling isn't calculated again for the mean values without four-phonon scattering and with one isotope of each element, but is held at 0.76 W/(m K).", "By the fitted force constants, the lowest optical mode at Γ is 54 cm⁻¹, with 99% of its kinetic energy on O (12% on O11 and 12% on O10); and the lowest mode of the waves that double the cell, at q = (1, 0, 1/2), is 50 cm⁻¹, with 56% of its kinetic energy on O (13% on O7 and 10% on O6), 16% on Mo, 16% on P and 11% on Na. A mode can be low because its atoms are heavy, so these shares needn't show which atom is held most loosely.", "At 300 K its phonons are strongly damped. Heat then also shifts their frequencies, which is left out, and can change the value by a third or more.", "A separate calculation of its harmonic spectrum, by frozen waves, found no imaginary mode at its own wavevectors.", "The remaining notes are on the crystal's structure and ground state.", "The crystal's relaxation began in space group R-3c with 36 atoms in the primitive cell, and didn't keep that symmetry."]}, "run_times": {"this_property": ["Drawing of randomly displaced supercells: 21 s on 4 vCPUs (Intel Xeon).", "r²SCAN+U single point, 67 runs (spin-polarised): from 3.1 min (216 atoms, 2 k-points) to 56 min (360 atoms, 4 k-points) on 16 vCPUs (Intel Xeon), summing to 16 h.", "r²SCAN+U single point, 2 runs (360 atoms, 2×2×2 k-mesh, spin-polarised): 21 to 33 min each on 32 vCPUs (Intel Xeon).", "r²SCAN+U single point, with its SCF unconverged, 6 runs (spin-polarised): from 40 min (360 atoms, 2 k-points) to 5.4 h (360 atoms, 4 k-points) on 32 vCPUs, summing to 12 h.", "r²SCAN+U single point, out of memory, 2 runs (360 atoms, spin-polarised): 22 s (2 k-points) and 49 s (4 k-points) on 32 vCPUs (Intel Xeon).", "r²SCAN+U single point (216 atoms, 2 k-points, spin-polarised): 31 min on 16 vCPUs (Intel Xeon).", "r²SCAN+U single point, 2 runs (spin-polarised): 1.9 h (216 atoms, 4 k-points) and 11 h (360 atoms, 2 k-points) on 32 vCPUs (Intel Xeon).", "PBEsol+U single point, 2 runs (72 atoms, 12 k-points, spin-polarised): 19 to 52 s each on 16 vCPUs.", "PBEsol+U search for the lowest filling of the orbitals (72 atoms, 4 k-points, spin-polarised, light settings): 5.1 min on 16 vCPUs (Intel Xeon).", "PBEsol+U relaxation, 2 runs (72 atoms, spin-polarised): 87 s (36 k-points, 2 steps) and 3.7 min (12 k-points, 12 steps) on 16 vCPUs (Intel Xeon).", "PBEsol+U single point with band energies, 3 runs (72 atoms, 36 k-points, spin-polarised): from 1.9 min (bands at 15 k-points) to 3.0 min (bands at 50 k-points) on 16 vCPUs (Intel Xeon), summing to 6.9 min.", "PBEsol+U DFPT permittivity and Born charges with their ground state (72 atoms, 18 k-points, further k-points of its own for the field's response, spin-polarised): 8.4 min on 16 vCPUs (Intel Xeon).", "phono3py and FourPhonon, phonon Boltzmann transport with three-phonon scattering and randomly sampled four-phonon processes, after a fit of force constants to given forces (36 atoms, 150 three-phonon q-points): 32 min on 32 vCPUs (AMD EPYC).", "Together these used 1126 vCPU-hours."]}}